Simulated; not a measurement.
{"formula": "Co2(OH)3Cl", "space_group": "C2/m", "property": "a calculation that gave no result", "of": {"calculation": "magnetocrystalline anisotropy", "settings": {"functional": "r2SCAN", "self-consistent": false}}, "method": {"name": "magnetocrystalline anisotropy, for the crystal as relaxed in r²SCAN+U (U = 2.3 eV on Co)", "program": "dft"}, "notes": ["The remaining notes are on the crystal's structure and ground state.", "In our tests on oxides, the gap in r²SCAN with a U missed measured ones by 0.5 eV on average, and was about as often too wide as too narrow.", "r²SCAN+U can choose the wrong magnetic order, or give one to a crystal that really has none.", "With a U, an order of the d orbitals can distort a crystal far more than it really does."], "caution": "The crystal's structure or ground state is in some doubt; see the notes after the results.", "structure": {"cell": {"a": 10.385, "b": 6.887, "c": 6.219, "beta": 118.01}, "sites": [["Co", "2a", 0, 0, 0], ["Co", "2c", 0, 0, 0.5], ["Co", "4e", 0.25, 0.25, 0], ["O", "4i", 0.2322, 0, 0.1624], ["O", "8j", 0.0329, 0.1964, 0.7708], ["H", "4i", 0.2732, 0, 0.3376], ["H", "8j", 0.0341, 0.3042, 0.2716], ["Cl", "4i", 0.2827, 0, 0.7149]], "relaxed_in": "r²SCAN+U (U = 2.3 eV on Co)", "starting_structure": "a calculated one from the Materials Cloud three-dimensional crystals database, as copied in the data set Massive Atomic Diversity"}, "ground_state": {"method": "r²SCAN+U", "program": "dft", "energy_above_hull_meV_per_atom": 0, "magnetic_order": "ferrimagnetic", "kind_of_order_is_decided_in_this_method": false}, "notes_on_the_results": {"notes": ["The anisotropy is not settled, since the spins' response to spin–orbit coupling comes out unstable. An unstable response may be the method's fault, or the calculated collinear order may be no minimum.", "The remaining notes are on the crystal's structure and ground state.", "The crystal's structure is within 0.1 Å of space group R-3m.", "The crystal's relaxation began in space group R-3m with 18 atoms in the primitive cell, and didn't keep that symmetry.", "The magnetic order is undecided, since the lowest states are too close to rank with confidence."]}, "run_times": {"this_calculation": ["r²SCAN single point with force-theorem magnetic anisotropy, stopped by an error, 3 runs (18 atoms, 60 k-points, spin-polarised): 26 to 65 s each on 16 vCPUs (AMD EPYC), summing to 2.3 min."]}}